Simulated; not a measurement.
{"formula": "Ba5Sb2O10", "space_group": "Cmc2_1", "property": "second-order optical susceptibility", "method": {"name": "r²SCAN perturbation theory to third order, for the electrons at low frequency with the ions held", "program": "The DFT code, with our own scripts for the figures over directions", "known_error": "In our tests on 17 crystals with gaps over 1.5 eV in r²SCAN, a main entry was typically 15% from the one measured with infrared light and at worst 3 times it, in NaNO₂, and small entries were far rougher."}, "notes": ["The response has local fields but no excitons, and keeps r²SCAN's own gap, which is about 3.4 eV on its k-mesh, though a mesh can miss the band edges.", "d is half of χ⁽²⁾, in Voigt's notation with x, y and z along a, b and c. Symmetry, and Kleinman's at low frequency, gives the entries that aren't listed, and all change sign in the inverted crystal.", "A powder's d is Kurtz and Perry's root mean square over orientations, which ignores phase matching. The largest d is a size, without its sign.", "Miller's ratio is the powder's d over the cube of the mean linear susceptibility.", "The values leave out spin–orbit coupling.", "The remaining notes are on the crystal's structure and ground state.", "The gap in r²SCAN is typically 20 to 30% too narrow, by our tests."], "caution": "Some of these results are doubtful; see the notes after them.", "values": {"powder_d_pm_per_V": 0.95, "largest_d_with_pump_and_harmonic_polarised_alike_pm_per_V": 1.51, "light_polarised_for_that_d": "at θ = 55° from z and φ = 90° from x", "d_pm_per_V": {"d32": 1.3, "d31": -0.89, "d33": 0.04}, "refractive_indices_for_light_polarised": {"along a": 1.904, "along b": 1.92, "along c": 1.989}, "miller_ratio_pm_per_V": 0.045}, "structure": {"cell": {"a": 6.085, "b": 10.578, "c": 18.121}, "sites": [["Ba", "4a", 0, 0.0019, 0], ["Ba", "4a", 0, 0.0066, 0.2619], ["Ba", "4a", 0, 0.3175, 0.1107], ["Ba", "4a", 0, 0.3294, 0.8813], ["Ba", "4a", 0, 0.3406, 0.6514], ["Sb", "4a", 0, 0.3304, 0.4596], ["Sb", "4a", 0, 0.3422, 0.3015], ["O", "4a", 0, 0.0682, 0.1305], ["O", "4a", 0, 0.1937, 0.3743], ["O", "4a", 0, 0.4806, 0.5205], ["O", "4a", 0, 0.4933, 0.7548], ["O", "8b", 0.2154, 0.4075, 0.3836], ["O", "8b", 0.2323, 0.2403, 0.5099], ["O", "8b", 0.2423, 0.2755, 0.2444]], "relaxed_in": "r²SCAN", "starting_structure": "a guess, made by putting other elements into another crystal's structure, and relaxing or resizing it with learned potentials"}, "ground_state": {"method": "r²SCAN", "program": "dft", "energy_above_hull_meV_per_atom": 0, "magnetic_order": "none"}, "notes_on_the_results": {"notes": ["A vibration at Γ is imaginary, at 64i cm⁻¹, so in r²SCAN the crystal would distort, unless zero-point motion or heat holds it. The values are for the structure as it stands."]}, "run_times": {"this_property": ["r²SCAN DFPT Raman tensors and χ⁽²⁾ with their ground state (34 atoms, 9 k-points, 32-point k-mesh for the density and further k-points of its own for the field's response): 7.0 min on 16 vCPUs (Intel Xeon)."]}}